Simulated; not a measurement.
{"formula": "TlNpNbO6", "space_group": "P-31c", "property": "relaxed structure and formation energy", "method": {"name": "r²SCAN", "program": "dft", "known_error": "On compounds of Pa to Cm in our tests, with or without rVV10, it missed over 50 measured formation enthalpies by 0.07 to 0.08 eV per atom and 147 volumes by 2.2% on average."}, "notes": ["A learned potential took the relaxation's first steps, and DFT finished it. No distortion of lower symmetry was looked for, except any that an order of spins or orbitals brings, so the crystal may be unstable against one.", "The values with spin–orbit coupling rest on a further run, with no atom moved and the spins started along c. All the others leave it out. With Pa to Cm we haven't tested the coupling's effect on the formation energy against measurement, and it can differ much between functionals and between programs.", "The hull is built from a list of measured and predicted phases of these elements, in the same method. Most of those were relaxed by a learned potential and then loosely by DFT, which in a few left the potential's cell as it was.", "In our tests the cohesive energies of 22 transition metals missed by 0.4 eV per atom on average, and a compound carries its elements' errors in proportion.", "In our tests the cohesive energies of Th to Cm missed by up to 1 eV per atom.", "Without spin–orbit coupling, which lowers free atoms of Tl, Pb, Bi and Po, the cohesive energy is too high.", "The formation energy is relative to hcp Tl, α-Np, bcc Nb and O₂ molecules.", "Our list of phases has no other structure of this formula, so none was compared.", "A partly filled 5f shell has several states in r²SCAN, and a calculation can end in one that is up to 0.1 eV per atom above the lowest, with another gap and another ranking of the magnetic orders.", "The moments on neptunium are the spins alone, without the orbital moment, which opposes the spin and is usually as large or larger. The real moments on neptunium, and their order, may be quite different, or they may vanish.", "Neptunium has no stable isotope, so this crystal is radioactive.", "With spin–orbit coupling a gap in r²SCAN is usually too narrow, so it needn't be nearer the real one than the gap without.", "r²SCAN can choose the wrong magnetic order, or give one to a crystal that really has none."], "caution": "Some of these results are doubtful; see the notes after them.", "values": {"formation_energy_eV_per_atom": -2.574, "energy_above_hull_meV_per_atom": 68, "cohesive_energy_eV_per_atom": 5.9, "band_gap_eV": 1.62, "gap_is_direct": false, "least_direct_gap_eV": 1.78, "density_g_per_cm3": 6.6, "volume_Å3_per_atom": 17.62, "magnetic_order": "ferromagnetic", "kind_of_order_is_decided_in_this_method": false, "net_moment_μB_per_formula_unit": 1.0, "formation_energy_with_spin_orbit_eV_per_atom": -2.585, "band_gap_with_spin_orbit_eV": 1.44, "dimensions_of_bonding": 3, "is_polar": false, "nearest_neighbours_Å": {"Nb–O": 2.0, "Np–O": 2.06, "Tl–O": 2.86}, "neighbours": {"Tl": "6 O at 2.86 Å [TlO₆ octahedron, angles 80 to 100°]", "Np": "6 O at 2.06 Å [NpO₆ octahedron, angles 75 to 97°]", "Nb": "6 O at 2.00 Å [NbO₆ octahedron, angles 78 to 97°]", "O": "1 Nb at 2.00 Å, 1 Np at 2.06 Å and 1 Tl at 2.86 Å"}, "shortest_distances_of_other_pairs_Å": {"Np–Nb": 3.19}, "lowest_mixture_of_other_formulas": [{"formula": "Tl2Np2O7", "space_group": "Imma", "share_of_atoms": 0.489, "formation_energy_eV_per_atom": -2.484, "structure_is_by_analogy": true}, {"formula": "TlNb5O13", "space_group": "Pbcm", "share_of_atoms": 0.422, "formation_energy_eV_per_atom": -2.757, "structure_is_by_analogy": true}, {"formula": "NpO3", "space_group": "I4/mcm", "share_of_atoms": 0.089, "formation_energy_eV_per_atom": -2.971, "structure_is_by_analogy": true}], "energy_above_that_mixture_meV_per_atom": 68}, "structure": {"cell": {"a": 5.53, "c": 11.976}, "sites": [["Tl", "2b", 0, 0, 0], ["Np", "2c", "1/3", "2/3", 0.25], ["Nb", "2d", "2/3", "1/3", 0.25], ["O", "12i", 0.009, 0.3894, 0.6596]], "relaxed_in": "r²SCAN", "before_relaxation": {"source": "a calculated one from the Alexandria database", "space_group": "P-31c", "cell": {"a": 5.579, "c": 12.268}, "sites": [["Tl", "2b", 0, 0, 0], ["Np", "2c", "1/3", "2/3", 0.25], ["Nb", "2d", "2/3", "1/3", 0.25], ["O", "12i", 0.0067, 0.3882, 0.6604]]}}, "notes_on_the_results": {"notes": ["Another state ties with parallel spins, which are shown by convention.", "The lowest orders that were compared lie within 1 meV per magnetic atom of each other, so in this method the crystal would order only below about 10 K, if at all, unless other pairs of spins couple more strongly.", "Through its 6 O, Tl shares corners with 6 Np and 6 Nb. Through its 6 O, Np shares edges with 3 Nb, and corners with 6 Tl. Through its 6 O, Nb shares edges with 3 Np, and corners with 6 Tl.", "The magnetic order is undecided, since the lowest states are too close to rank with confidence.", "The gap depends on the order: in r²SCAN and on the same k-points, another state, with opposed spins and no net moment, has a gap that is 0.12 eV wider.", "The band gap is indirect, from Γ to M. Both edges of the gap belong to the majority spin. The least direct gap within one spin lies at Γ. r²SCAN puts the filled 5f levels of neptunium too high and the empty ones too low, so the real gap may be much wider than r²SCAN's, as it was by 1.5 to 2 eV in our tests of three dioxides."]}, "run_times": {"relaxation_and_ground_state": ["The learned potential PET-OMat, first guess at the structure, which DFT may not use (18 atoms): 10 s on 4 vCPUs (Intel Xeon).", "r²SCAN single point, 4 runs (18 atoms, 32 k-points): from 13 s (light settings) to 43 s (spin-polarised, light settings) on 4 vCPUs (Intel Xeon), summing to 1.8 min.", "r²SCAN single point, 10 runs (spin-polarised): from 14 s to 53 s (both of those: 36 atoms, 16 k-points, light settings) on 16 vCPUs (Intel Xeon), summing to 5.2 min.", "r²SCAN relaxation, 4 runs (spin-polarised): from 42 s (18 atoms, 150 k-points, 2 steps) to 5.8 min (36 atoms, 96 k-points, 2 steps) on 16 vCPUs (Intel Xeon), summing to 8.6 min.", "r²SCAN single point with band energies, 2 runs (18 atoms, 192 k-points, spin-polarised): 36 s (bands at 9 k-points) and 46 s (bands at 35 k-points) on 16 vCPUs (Intel Xeon).", "r²SCAN single point with band energies (18 atoms, 32 k-points, bands at 9 k-points, spin-polarised): 61 s on 4 vCPUs (Intel Xeon).", "r²SCAN+SOC single point with band energies, 2 runs (18 atoms, 32 k-points): 80 s (bands at 9 k-points) and 5.0 min (with a search for the band edges over many further k-points) on 16 vCPUs (Intel Xeon).", "Together these used 5.9 vCPU-hours."]}}